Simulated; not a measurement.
{"formula": "CuZn2AlS4", "space_group": "I-42m", "property": "band gap", "method": {"name": "HSE06, without phonons or spin–orbit coupling, but for the values that name the coupling", "program": "dft", "known_error": "In our tests on 80 compounds of Cu or Ag, HSE06 missed the measured gap by 0.35 eV on average, and was usually too narrow."}, "values": {"band_gap_eV": 3.09, "gap_type": "direct", "valence_top_at": "Γ", "conduction_bottom_at": "Γ", "least_direct_gap_eV": 3.09, "band_gap_with_spin_orbit_eV": 3.08}, "structure": {"cell": {"a": 5.342, "c": 10.63}, "sites": [["Cu", "2a", 0, 0, 0], ["Zn", "4d", 0, 0.5, 0.25], ["Al", "2b", 0, 0, 0.5], ["S", "8i", 0.2463, 0.2463, 0.3786]], "relaxed_in": "r²SCAN", "starting_structure": "a calculated one, made by putting other elements into a structure from the Materials Project or the Crystallography Open Database and relaxing it with the learned potential PET-OMat"}, "ground_state": {"method": "r²SCAN", "program": "dft", "energy_above_hull_meV_per_atom": 1, "band_gap_eV": 2.2, "magnetic_order": "none"}, "notes_on_the_results": {"notes": ["The gap with spin–orbit coupling is HSE06's, less the 0.01 eV that the coupling takes from the gap in r²SCAN on this structure."]}, "run_times": {"this_property": ["HSE06 single point (8 atoms, 75 k-points): 11 s on 16 vCPUs (AMD EPYC).", "r²SCAN+SOC single point with band energies (8 atoms, 75 k-points, with a search for the band edges): 45 s on 16 vCPUs (AMD EPYC).", "Together these used 15 vCPU-minutes.", "Of these, the runs added for a study of the band edges with spin–orbit coupling used 12 vCPU-minutes."]}}